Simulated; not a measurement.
{"formula": "Ag3Mg2F7", "space_group": "I4/mmm", "property": "effective masses", "method": {"name": "r²SCAN without spin–orbit coupling or phonons, as the bare bands' conductivity masses, averaged over each edge's carriers at 300 K", "program": "The DFT code and BoltzTraP2 26.3.1"}, "notes": ["A carrier's mass is the harmonic mean over directions.", "The distance to the next band is the least at one k-point, among the states within 0.1 eV of the edge.", "Values are capped at 50 mₑ. A heavier mass is only rough, and the interpolation's noise can make it far too light.", "Coordinates of k are in the reciprocal axes of the conventional cell.", "The remaining notes are on the crystal's structure and ground state.", "r²SCAN puts Cu's and Ag's filled d levels too high, so such a compound's gap is typically 1 to 2 eV too narrow, and can close."], "caution": "Some of these results are doubtful; see the notes after them.", "structure": {"cell": {"a": 3.895, "c": 20.02}, "sites": [["Ag", "2a", 0, 0, 0], ["Ag", "4e", 0, 0, 0.189], ["Mg", "4e", 0, 0, 0.4015], ["F", "2b", 0, 0, 0.5], ["F", "4e", 0, 0, 0.3032], ["F", "8g", 0, 0.5, 0.097]], "relaxed_in": "r²SCAN", "starting_structure": "a calculated one from the Alexandria database"}, "values": {"electron_mass_mₑ": 0.5, "electron_masses_by_direction_mₑ": {"in the ab plane": 0.51, "along c": 0.49}, "electron_density_of_states_mass_mₑ": 0.5, "effective_density_of_conduction_states_at_300_K_per_cm3": 8.8e+18, "conduction_bottom_at": "Γ", "distance_to_the_next_conduction_band_eV": 1.81, "hole_mass_mₑ": 8.2, "hole_masses_by_direction_mₑ": {"in the ab plane": 5.5, "along c": "over 50"}, "hole_density_of_states_mass_mₑ": 27, "effective_density_of_valence_states_at_300_K_per_cm3": 3.5e+21, "valence_top_at": "zone-boundary point k = (0.5, 0, 0.5)", "distance_to_the_next_valence_band_eV": 0.0}, "ground_state": {"method": "r²SCAN", "program": "dft", "energy_above_hull_meV_per_atom": 28, "magnetic_order": "none"}, "notes_on_the_results": {"notes": ["Holes, whose edge lies at the zone-boundary point k = (0.5, 0, 0.5): 5.49 mₑ in the ab plane and 770 along c, with a harmonic mean of 8.20. Their density-of-states mass, with all bands and valleys, is 27.1 mₑ. At the edge's own wavevector, the next band lies 0.01 eV lower. Among the states within 0.1 eV of the edge, that vertical distance falls to zero.", "The gap of these bands, 2.10 eV, is well under HSE06's with spin–orbit coupling, 3.50, so their edges may be other states than the real ones, or have other shapes."], "on_the_method": {"known_error": "We have no test on bands as narrow as its holes', whose masses depend strongly on the functional, and whose real carriers often hop as small polarons."}}, "run_times": {"this_property": ["r²SCAN single point with band energies, 2 runs (12 atoms, 64 k-points): 9 s (bands at 45 k-points) and 13 s (bands at 104 k-points) on 4 vCPUs (AMD EPYC).", "r²SCAN single point with band energies, 3 runs (12 atoms, 64 k-points): from 11 s (bands at 231 k-points) to 11 s (bands at 320 k-points) on 16 vCPUs (AMD EPYC), summing to 33 s.", "BoltzTraP2, band interpolation and Boltzmann transport (12 atoms, 9 bands, 340 irreducible k-points): 10 s on 4 vCPUs (AMD EPYC).", "Together these used 11 vCPU-minutes."]}}